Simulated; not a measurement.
{"series": "NiCp(NO)* → Ni(cyclo[CCHCHCHCH])(NO)* + H* (Cp is cyclopentadienyl, C5H5) on NiSi(111)", "what_changes": "the layer that covers the face", "about": "These values are gathered from the members' own records, and the series may have further members that aren't given here. A pair of members is compared in the methods that have both. The methods disagree on it if two put it in opposite orders, each by more than any stated margin, and it's otherwise too close to tell if one is within that margin. Signs are counted likewise. A percentage is null where the mean size is within the margin. Agreement between methods doesn't show that they're right.", "quantities": [{"quantity": "the top above the free molecule, in eV", "methods_and_checks": ["Plane-wave PAW DFT. rev-vdW-DF2 made the structures and vibrations, from starts that learned potentials proposed, and r²SCAN+rVV10, optB88-vdW and RPBE are single points on those structures. optB88-vdW is close kin to rev-vdW-DF2, so their agreement shows little. RPBE has no dispersion, so it binds large fragments too weakly, to the slab and to each other. A star marks what is adsorbed. Energies are electronic, with no zero-point energy unless they say so. PET-MAD ran with D3 dispersion. A covered cell keeps its whole layer, and no barrier to getting through that is counted. Against 15 barriers of small molecules on Ru, Rh, Ir and NiAl, derived from measurements (three are those of functionals that match molecular beams, one of them RPBE), the mean absolute error was 0.41 eV (46% of the mean size) in rev-vdW-DF2, 0.50 (55%) in r²SCAN+rVV10, 0.35 (39%) in optB88-vdW and 0.16 (18%) in RPBE. On average rev-vdW-DF2 put the 7 from the gas 0.56 eV (77%) too low, the 5 splittings on the surface 0.29 eV (31%) too low and the 3 recombinations 0.28 eV (22%) too high. In rev-vdW-DF2, 29 differences between them of over 0.2 eV (0.87 on average) were 58% off, and 86% had the right sign. So rev-vdW-DF2 missed our pass mark (0.2 eV and 25%, with differences under 50% off and 85% right in sign). RPBE met it. Trends between faces are barely tested. No measured case had a halogen, a precursor or a large ligand, or was on Mo or a silicide. That check is of clean faces. Among spectators only two values were checked, water's binding among O on Ru and CO's barrier to burning among O on Rh (with 0.44 of a layer, against the measured 0.5), and the mean absolute error was 0.18 eV (20% of the mean size) in rev-vdW-DF2, 0.33 (37%) in r²SCAN+rVV10, 0.18 (21%) in optB88-vdW and 0.27 (30%) in RPBE. These are too few for a pass."], "members": [{"member": "none", "rev-vdW-DF2": -1.11, "r²SCAN+rVV10": -1.58, "optB88-vdW": -1.1, "RPBE": 0.6}, {"member": "(Cp)*, 3 in the cell, or 1.9 a nm² (Cp is cyclopentadienyl, C5H5)", "rev-vdW-DF2": -1.2, "r²SCAN+rVV10": -1.53, "optB88-vdW": -1.31, "RPBE": 0.64}, {"member": "H*, 3 in the cell, or 2.6 a nm²", "note": "Its own record lists doubts. ", "rev-vdW-DF2": -0.71, "r²SCAN+rVV10": -1.15, "optB88-vdW": -0.72, "RPBE": 1.05}, {"member": "Si*, 3 in the cell, or 2.6 a nm²", "note": "Its own record lists doubts.", "rev-vdW-DF2": -0.58, "r²SCAN+rVV10": -0.9, "RPBE": 1.02}, {"member": "I*, 5 in the cell, or 4.3 a nm²", "note": "Its own record lists doubts. ", "rev-vdW-DF2": 0.07, "r²SCAN+rVV10": -0.25, "optB88-vdW": -0.01, "RPBE": 2.29}, {"member": "CH3*, 6 in the cell, or 5.2 a nm²", "note": "Its own record lists doubts. ", "rev-vdW-DF2": 1.02, "r²SCAN+rVV10": 0.67, "optB88-vdW": 0.96, "RPBE": 3.23}, {"member": "Cl*, 6 in the cell, or 5.2 a nm²", "note": "Its own record lists doubts. ", "r²SCAN+rVV10": 0.36, "optB88-vdW": 0.55, "RPBE": 2.78}, {"member": "Ni*, 9 in the cell, or 7.8 a nm²", "rev-vdW-DF2": -2.5, "r²SCAN+rVV10": -3.07, "optB88-vdW": -2.38, "RPBE": -0.62}]}]}